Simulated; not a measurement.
{"formula": "Ca4LaO(BO3)3", "space_group": "Cm", "property": "point defect", "of": {"defect": "O vacancy", "site": ["O", "2a", 0.1734, 0, 0.0818]}, "method": {"name": "r²SCAN supercell at one k-point, searched from several starting structures in PBEsol, corrected for its size, and set against HSE06's band edges", "program": "VASP 6.6.1, with our DFT code for the band edges and the permittivity, and pydefect 0.10.1 for the correction", "known_error": "Seven anion vacancies' levels were 0.6 eV from measured ones on average; formation energies were 0.5 eV off for Schottky and Frenkel pairs, nearly all in halides, and a like calculation of neutral oxygen vacancies was 0.8 eV off."}, "notes": ["The remaining notes are on the crystal's structure and ground state.", "The gap in r²SCAN is typically 20 to 30% too narrow, by our tests."], "caution": "Some of these results are doubtful; see the notes after them.", "structure": {"cell": {"a": 8.147, "b": 16.047, "c": 3.628, "beta": 101.4}, "sites": [["Ca", "4b", 0, 0.1144, 0], ["Ca", "4b", 0.1287, 0.3186, 0.3381], ["La", "2a", 0.3532, 0, 0.6652], ["B", "2a", 0.7412, 0, 0.3764], ["B", "4b", 0.3128, 0.1958, 0.7578], ["O", "2a", 0.1734, 0, 0.0818], ["O", "2a", 0.5683, 0, 0.279], ["O", "4b", 0.1601, 0.1687, 0.5588], ["O", "4b", 0.322, 0.2707, 0.9453], ["O", "4b", 0.326, 0.4252, 0.4247], ["O", "4b", 0.4554, 0.1485, 0.7631]], "relaxed_in": "r²SCAN", "starting_structure": "a measured one from the Crystallography Open Database"}, "values": {"host_band_gap_eV": 6.06, "stable_charges": [2, 1, 0, -1, -2], "transition_levels": [{"charges": "+2/+1", "above_valence_band_eV": 2.89, "below_conduction_band_eV": 3.17}, {"charges": "+1/0", "above_valence_band_eV": 4.58, "below_conduction_band_eV": 1.48}, {"charges": "0/-1", "above_valence_band_eV": 5.39, "below_conduction_band_eV": 0.67}, {"charges": "-1/-2", "above_valence_band_eV": 5.83, "below_conduction_band_eV": 0.22}], "formation_energy_with_fermi_level_at_valence_band_top_eV": {"+2": -4.85, "+1": -1.96, "0": 2.62, "-1": 8.0, "-2": 13.84, "-3": 20.11, "-4": 26.74}, "formation_energy_with_fermi_level_in_mid_gap_eV": 1.07, "growth_for_these_energies": {"favours_the_defect": "most", "chemical_potentials_from_elements_at_0_K_eV": {"O": -4.8}, "in_equilibrium_with": ["solid Ca₃(BO₃)₂ from the Materials Project", "solid La₂₆O₂₇(BO₃)₈ from the Materials Project", "solid Ca₃La₃(BO₃)₅ from the Materials Project", "solid LaB₆ from the Materials Project"]}, "opposite_growth": {"chemical_potentials_from_elements_at_0_K_eV": {"O": -1.1}, "in_equilibrium_with": ["O₂ gas at 1000 K and 1 bar"], "adds_to_formation_energy_eV": 3.7}, "unpaired_electrons": {"+2": 0, "+1": 1, "0": 0, "-1": 1, "-2": 0}, "capture_of_a_carrier": {"charge_before": 2, "captures": "electron", "zero_phonon_line_eV": 3.17, "relaxation_energy_eV": 1.09, "mean_phonon_energy_meV": 51, "huang_rhys_factor": 21.3, "classical_barrier_to_nonradiative_capture_eV": 0.98, "emission_peak_if_radiative_eV": 2.08, "emission_width_at_300_K_eV": 0.64}}, "ground_state": {"method": "r²SCAN", "program": "our DFT code", "energy_above_hull_meV_per_atom": 1, "magnetic_order": "none"}, "notes_on_the_results": {"notes": ["Charges from +2 to −4 were calculated, in a supercell of 72 atoms whose images lie 9.8 Å apart. There, at one mean-value k-point, away from Γ, VASP relaxed 18 defect structures with PBEsol, and then, with r²SCAN, the best at each charge that the defect held. A relaxation stops, often at its first step in the second functional, once it is predicted to gain under 4 meV more in the first or 8 meV in the second, and that gain is counted. One that runs out of steps may have up to 50 meV left. The size correction (after Kumagai and Oba) uses a static permittivity of 8.8 to 14.7 by axis. Of three sites it is on the one that is lowest at a charge of +2, by 0.54 and 0.65 eV in PBEsol. Its other charges were started only there, and on another site its levels may differ. Of the six sites that O has, only three were calculated.", "Aligned by the mean electrostatic potential, HSE06's valence-band top lies 0.78 eV below r²SCAN's, and its conduction-band bottom 0.33 eV above r²SCAN's, whose gap is 4.95 eV with the supercell's settings. Unless it is said below, a deep level stays put while those edges move, so its depth changes by that edge's shift.", "At a charge of +2, its 2 nearest Ca (at first 2.30 Å away) move about 0.25 Å outwards, and its 2 nearest La (at first 2.31 Å away) move about 0.15 Å outwards. At a charge of +1, with one unpaired electron and 68% of the atoms' spin on two La and one Ca, its 2 nearest Ca (at first 2.30 Å away) move about 0.1 Å outwards, and its 2 nearest La (at first 2.31 Å away) move about 0.1 Å outwards. At a charge of 0, its 2 nearest Ca (at first 2.30 Å away) move by under 0.05 Å on average, and its 2 nearest La (at first 2.31 Å away) move about 0.05 Å outwards. At a charge of −1, with one unpaired electron and 70% of the atoms' spin on two La, its 2 nearest Ca (at first 2.30 Å away) move by under 0.05 Å on average, and its 2 nearest La (at first 2.31 Å away) move about 0.05 Å inwards. At a charge of −2, its 2 nearest Ca (at first 2.30 Å away) move about 0.05 Å inwards, and its 2 nearest La (at first 2.31 Å away) move by under 0.05 Å on average.", "These energies put the crystal 1 meV per atom above its competing phases of other formulas, which is within the functional's error, so it is taken as level with them, which narrows the chemical potentials' range or fixes them.", "At a charge of +2 the defect can capture an electron from the conduction-band bottom, which frees 3.17 eV. The atoms then move, by 3.0 amu^½ Å in mass-weighted distance, and give 1.09 eV to phonons, so the emission peaks at 2.08 eV. Of that relaxation, 0.50 eV is the correction for the cell's size, mostly for the ions' polarisation beyond it. The motion and its forces are only those within the cell. By the forces that set off that motion, the phonons' mean energy is 51 meV, and so the Huang–Rhys factor is 21. That makes the band 0.56 eV wide at half its height in the cold, and 0.64 eV at 300 K. The two states' parabolas cross 0.98 eV up, which is the classical barrier to capture without light. Any error in HSE06's gap passes into these energies. Stiff modes rule the phonons' mean energy, so the Huang–Rhys factor is a lower bound. The electron is taken from its band's edge, though by this method it first traps itself in this crystal, by 0.71 eV, which would lower the zero-phonon line by as much. In our tests in GaN, this method's emission peaks were 0.15 to 0.9 eV too low.", "Much of the conduction-band bottom lies on La, whose 4f levels r²SCAN misplaces, so the defect's levels are less sure than usual. That near the conduction-band bottom, and at so high a charge, (−1/−2) may not lie in the gap at all, given the error of the correction for the cell's size.", "O₂ is taken as no richer than at 1000 K and 1 bar, and all else is at 0 K. With the Fermi level less than 2.42 eV above the valence-band top its energy is below zero, so it would form until it had pushed the Fermi level back.", "At a charge of −3 and −4, where it isn't stable, the last carriers may be the band's own, which only so small a cell holds near the defect. The size correction reaches 2.7 eV, so the energy at a charge of −3 and −4 is less sure. The level (−1/−2) lies inside r²SCAN's own conduction band, and would leave the gap if it moved with that edge to HSE06's. By this method, the last electron at a charge of −1 and −2 is bound hardly more deeply, if at all, than one that traps itself in the perfect crystal, which gains 0.71 eV with its self-interaction avoided. So it may belong or pass to the host, and those charges may not be stable. HSE06 often makes so wide a gap too narrow, by a few tenths of an eV or, in the widest, by over 2 eV, so levels may lie further from one edge or both than is given, and one just inside the true gap may be missed. The edges' error also passes into the formation energies of charged states, and of those with a shallow or localised carrier."]}, "run_times": {"this_property": ["Our DFT code, r²SCAN single point (18 atoms, 48 k-points): 15 s on 4 vCPUs (AMD EPYC).", "Our DFT code, HSE06 single point (18 atoms, 24 k-points): 41 s on 16 vCPUs (AMD EPYC).", "Our DFT code, r²SCAN single point with band energies (18 atoms, 81 k-points, bands at 4 k-points): 18 s on 4 vCPUs (AMD EPYC).", "Our DFT code, r²SCAN DFPT Γ-point phonons, permittivity and Born charges with their ground state (18 atoms, 48 k-points, further k-points of its own for the field's response): 48 s on 16 vCPUs (AMD EPYC).", "pydefect, finite-size charge corrections, 24 runs: 2 to 3 s each on 4 vCPUs, summing to 49 s.", "Its runs, timed or not, include those on the perfect crystal, and any on an element, but not those behind its hull of competing phases."]}}